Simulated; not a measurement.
{"formula": "Rb5RuO4F2", "space_group": "Amm2", "property": "electric field gradients and quadrupole couplings", "method": {"name": "r²SCAN", "program": "dft", "known_error": "In our tests on 74 crystals, none a known magnet or with a U, 83 quadrupole couplings lay typically 10% from the measured ones, but small ones can be far off, and in four salts with nearly degenerate d orbitals Fe's Mössbauer splittings were mostly 1.6 to 3 times too large."}, "notes": ["The gradients are for atoms at rest. Vzz is the tensor's principal value of largest size. A coupling is the size of eQVzz/h, for the isotope's tabulated quadrupole moment Q (Stone, IAEA, INDC(NDS)-0833, 2021). A site's number counts its element's sites in the structure's order.", "The gradients are those of the magnetic state, whose order, uneven filling of the orbitals or slight distortion can give a site a gradient or an asymmetry that the structure's symmetry forbids. Where it makes a site's atoms differ, the largest is given. An NQR line leaves out the hyperfine field of that order, which would split it.", "The remaining notes are on the crystal's structure and ground state.", "r²SCAN can choose the wrong magnetic order, or give one to a crystal that really has none."], "caution": "The crystal's structure or ground state is in some doubt; see the notes after the results.", "values": {"sites": {"Rb1": {"Vzz_1e21_V_per_m2": 4.15, "asymmetry": 0.65, "Vzz_axis": "along c", "isotope": "87Rb", "quadrupole_coupling_size_MHz": 13.4, "highest_NQR_line_MHz": 7.16}, "Rb2": {"Vzz_1e21_V_per_m2": 6.24, "asymmetry": 0.39, "Vzz_axis": "at 90° to its shortest bond (to F)", "isotope": "87Rb", "quadrupole_coupling_size_MHz": 20.1, "highest_NQR_line_MHz": 10.3}, "Ru": {"Vzz_1e21_V_per_m2": 15.8, "asymmetry": 0.11, "isotope": "101Ru", "quadrupole_coupling_size_MHz": 176, "highest_NQR_line_MHz": 52.8}, "O1": {"Vzz_1e21_V_per_m2": 9.43, "asymmetry": 0.49, "isotope": "17O", "quadrupole_coupling_size_MHz": 5.84, "highest_NQR_line_MHz": 1.68}, "O2": {"Vzz_1e21_V_per_m2": 10.1, "asymmetry": 0.35, "isotope": "17O", "quadrupole_coupling_size_MHz": 6.26, "highest_NQR_line_MHz": 1.84}, "F": {"Vzz_1e21_V_per_m2": 1.04, "asymmetry": 0.76}}}, "structure": {"cell": {"a": 8.058, "b": 9.935, "c": 6.645}, "sites": [["Rb", "2a", 0, 0, 0], ["Rb", "8f", 0.2628, 0.1871, 0.4815], ["Ru", "2b", 0.5, 0, 0.982], ["O", "4c", 0.3192, 0, 0.1491], ["O", "4e", 0.5, 0.142, 0.8055], ["F", "4d", 0, 0.2204, 0.7419]], "relaxed_in": "r²SCAN", "starting_structure": "a calculated one from the Alexandria database"}, "ground_state": {"method": "r²SCAN", "program": "dft", "energy_above_hull_meV_per_atom": 49, "magnetic_order": "antiferromagnetic", "kind_of_order_is_decided_in_this_method": false}, "notes_on_the_results": {"notes": ["The remaining notes are on the crystal's structure and ground state.", "The magnetic order is undecided, since the lowest states are too close to rank with confidence.", "Without a U, the gap in r²SCAN of a compound with moments on an open d shell can be several times too narrow.", "The ground state leaves out spin–orbit coupling, which is strong on Ru, and can change or remove the moments, and with them the order and any gap."]}, "run_times": {"this_property": ["r²SCAN single point with electric field gradients (24 atoms, 72 k-points, spin-polarised): 78 s on 16 vCPUs (Intel Xeon)."]}}